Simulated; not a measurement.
{"step": "CHCCHCCHC* → CHCCHCCH* + C*", "face": "Rh(100)", "about": "Part of a network of reactions for the thermal atomic layer deposition of Rh on itself. The slab was cut from the crystal at rev-vdW-DF2's lattice (a = 3.811 Å), and is 7.6 Å thick, with its lowest 60% of atoms held. In rev-vdW-DF2 its surface energy is 14% above that of the lowest face that was tried, (111). In rev-vdW-DF2's tests of this slab with Cl, CO and an adatom, a finer k-mesh than the energies' moved an energy of adsorption by up to 0.01 eV (0.6%), a wider cell (where the site was the same) by 0.007 eV (0.4%), and more held layers by 0.02 eV (1.1%), where the percentages are of those energies' mean size.", "method": "Plane-wave PAW DFT in our DFT code. rev-vdW-DF2 made the structures and vibrations, from starts that learned potentials proposed, and r²SCAN+rVV10, optB88-vdW and RPBE are single points on those structures. optB88-vdW is close kin to rev-vdW-DF2, so their agreement shows little, and RPBE has no dispersion, so it binds large fragments too weakly. A star marks what is adsorbed. Each fragment is alone in its cell on a clean face, where a film that grows is crowded and rough. Energies are electronic, with no zero-point energy unless they say so. The slab is Rh80, with its lowest 48 atoms held, in a cell of 1.16 nm² by 25 Å, with a dipole correction. Its k-mesh is 2×2 shifted for structures and 3×3 for energies, which are extrapolated from a Gaussian smearing of 0.2 eV. Each energy had a search for lower electronic states. rev-vdW-DF2's also tested for a magnet, and the other methods have spin only where it found one. Wavenumbers are with the slab held still, so by the reduced mass the stretch of a bond to one of its atoms is too low, by up to about half where that atom is much the lighter. Reactants and products are each at their lowest found, and apart, from runs that aren't among those timed here. Atoms count as bonded within 1.22 times the sum of their covalent radii plus 0.1 Å, and hollows of different stacking aren't told apart.", "search": "The learned potential PET-MAD began 18 scans and 40 guesses with the bonds half made, and refined the lowest, which it also tried at 24 other places. Another learned potential climbed from 32 copies of the lowest tops. DFT tried 2 of the lowest paths, and a lower one may exist. Moves between sites and conformers are taken to be faster than the step. One calculator jumped between all these structures, which is the likely cause of any warning on its trajectory's energy.", "known_errors": ["Against 15 barriers of small molecules on Ru, Rh, Ir and NiAl, derived from measurements (three are those of functionals that match molecular beams, one of them RPBE), the mean absolute error was 0.41 eV (46% of the mean size) in rev-vdW-DF2, 0.50 (55%) in r²SCAN+rVV10, 0.35 (39%) in optB88-vdW and 0.16 (18%) in RPBE. On average rev-vdW-DF2 put the 7 from the gas 0.56 eV (77%) too low, the 5 splittings on the surface 0.29 eV (31%) too low and the 3 recombinations 0.28 eV (22%) too high. In rev-vdW-DF2, 29 differences between them of over 0.2 eV (0.87 on average) were 58% off, and 86% had the right sign. So rev-vdW-DF2 missed our pass mark (0.2 eV and 25%, with differences under 50% off and 85% right in sign). RPBE met it. Trends between faces are barely tested. No measured case had a halogen, a precursor or a large ligand, or was on Mo or a silicide.", "A random 162 steps were searched again on PET-MAD alone, about three times as hard and from another seed. In rev-vdW-DF2 its top was over 0.1 eV lower (about 14% of a typical barrier) in 24, and that much higher in 11. Only 10 of the lower ones were converged saddles that lead to the products, and those were at most 0.5 eV lower.", "As a test of the program alone, VASP made r²SCAN+rVV10 single points on the same structures for 1099 steps of smaller fragments without spin. Its barriers differed from our DFT code's by a mean 0.004 eV (0.6% of their mean size), and by at most 0.03."], "outcome": "The top is a saddle that was converged on DFT's forces, with a negative curvature along its mode. DFT relaxations from its two sides gave the structures before and after it. Those could stop at 0.05 eV/Å, so either may be a shelf and no true minimum.", "top_above_the_reactants_eV": {"rev-vdW-DF2": 0.96, "r²SCAN+rVV10": 0.95, "optB88-vdW": 1.03, "RPBE": 1.03, "range": "0.08 eV, 8% of their mean size (0.08 eV without RPBE)"}, "reaction_energy_eV": {"rev-vdW-DF2": -0.25, "r²SCAN+rVV10": -0.37, "optB88-vdW": -0.2, "RPBE": -0.22, "range": "0.17 eV, 65% of their mean size (0.17 eV without RPBE)", "signs": "agree"}, "rates": {"about": "By transition-state theory, at kT/h over the highest in free energy of the top and the two sides, with no tunnelling, diffusion or count of equivalent paths. Where two fragments meet, a constant is per site, and is to be multiplied by both coverages. The adsorbate's atoms vibrate harmonically on a rigid slab, with imaginary modes and those under 50 cm⁻¹ raised to that, which understates the entropy of what is loosely bound.", "°C": [200, 300, 400], "forward": {"rev-vdW-DF2_zero_point_change_to_the_top_eV": -0.06, "rev-vdW-DF2_prefactor_over_the_top_at_300_°C_per_s": "9.1e+12", "log10_rate_constant_per_s": {"rev-vdW-DF2": [3.3, 5.0, 6.2], "r²SCAN+rVV10": [3.4, 5.1, 6.3], "optB88-vdW": [2.5, 4.4, 5.7], "RPBE": [2.5, 4.4, 5.7], "range": [0.9, 0.7, 0.6], "range_without_RPBE": [0.9, 0.7, 0.6]}}, "backward": {"rev-vdW-DF2_zero_point_change_to_the_top_eV": -0.01, "rev-vdW-DF2_prefactor_over_the_top_at_300_°C_per_s": "5.8e+12", "log10_rate_constant_per_s": {"rev-vdW-DF2": [-0.1, 2.2, 3.8], "r²SCAN+rVV10": [-1.2, 1.3, 3.0], "optB88-vdW": [-0.4, 1.9, 3.6], "RPBE": [-0.4, 1.9, 3.5], "range": [1.1, 0.9, 0.8], "range_without_RPBE": [1.1, 0.9, 0.8]}}}, "in_rev-vdW-DF2": {"apart": {"CHCCHCCHC*": "C to 4 Rh; C to 1 Rh (×2); C to 2 Rh (×3)", "CHCCHCCH*": "C to 2 Rh (×4); C to 1 Rh", "C*": "C to 5 Rh"}, "along_the_path": {"before": {"eV_against_the_top_on_the_structures_mesh": -0.93, "parting_C1–C2_Å": 1.45, "bonded": "C to 4 Rh; C to 1 Rh (×2); C to 2 Rh (×3)"}, "top": {"eV_against_the_top_on_the_structures_mesh": 0.0, "parting_C1–C2_Å": 1.92, "bonded": "C to 5 Rh; C to 2 Rh (×4); C to 1 Rh"}, "after": {"eV_against_the_top_on_the_structures_mesh": -0.09, "parting_C1–C2_Å": 2.28, "bonded": "C to 5 Rh; C to 2 Rh (×4); C to 1 Rh"}}, "at_the_top": {"bonds_to_the_slab_Å": {"C1–Rh(s)": [1.96, 1.97, 2.04, 2.07, 2.08], "C2–Rh(s)": [2.15, 2.16], "C4–Rh(s)": [2.1, 2.21], "C5–Rh(s)": [2.22], "C7–Rh(s)": [2.02, 2.13], "C8–Rh(s)": [2.06, 2.08]}, "own_bonds_Å": {"C1–C2": 1.92, "C2–H3": 1.09, "C2–C4": 1.36, "C4–C5": 1.43, "C5–H6": 1.1, "C5–C7": 1.43, "C7–C8": 1.41, "C8–H9": 1.1}, "bader_charge_e": -0.98, "bader_charges_e": {"C1": -0.47, "C2": -0.16, "H3": 0.13, "C4": -0.2, "C5": -0.01, "H6": 0.07, "C7": -0.2, "C8": -0.2, "H9": 0.07}, "work_function_eV": {"clean": 5.37, "with_it": 4.73}, "d_band_centre_of_the_bonded_atoms_when_clean_eV": -1.76, "largest_move_of_a_slab_atom_Å": 0.31, "wavenumbers_cm-1": "224i 193 267 297 335 346 370 415 431 471 499 521 564 578 695 695 786 925 966 1008 1034 1202 1398 1516 2984 3007 3138", "structure_Å": "C1 0.00 0.00 0.23; C2 -0.08 -1.08 1.82; H3 -0.09 -0.41 2.68; C4 -0.03 -2.41 1.58; C5 -0.47 -3.69 2.06; H6 -1.13 -3.76 2.93; C7 0.11 -4.83 1.41; C8 0.04 -6.24 1.53; H9 0.02 -6.76 2.49; Rh(s) 0.00 -0.10 -1.85; Rh(s) 1.44 1.32 0.10; Rh(s) 1.38 -1.54 0.30; Rh(s) -1.43 1.36 0.09; Rh(s) -1.46 -1.43 0.20; Rh(s) -1.42 -4.14 0.10; Rh(s) 1.42 -4.22 0.01; Rh(s) 1.35 -6.86 0.06; Rh(s) -1.32 -6.82 0.07"}}, "run_times": ["a search for a fragment's poses with the learned potential PET-MAD (89 atoms): 772 s on 16 vCPUs (AMD EPYC).", "a search for a step's saddles with the learned potential PET-MAD (89 atoms): 1,496 s on 16 vCPUs (Intel Xeon).", "rev-vdW-DF2 search for a saddle and its ends in our DFT code, with the learned potential PET-MAD choosing the steps (89 atoms): 1,973 s on 16 vCPUs (Intel Xeon).", "rev-vdW-DF2 relaxation of a slab in our DFT code (80 atoms): 67 s on 16 vCPUs (Intel Xeon).", "rev-vdW-DF2 single point on a slab in our DFT code, with a search for lower electronic states, 3 runs (80 to 89 atoms): 36 to 509 s each on 16 vCPUs (AMD EPYC).", "r²SCAN+rVV10 single point on a slab in our DFT code, with a search for lower electronic states, 2 runs (80 to 89 atoms): 157 to 223 s each on 16 vCPUs (AMD EPYC).", "optB88-vdW single point on a slab in our DFT code, with a search for lower electronic states, 2 runs (80 to 89 atoms): 80 to 129 s each on 16 vCPUs (AMD EPYC, Intel Xeon).", "RPBE single point on a slab in our DFT code, with a search for lower electronic states, 2 runs (80 to 89 atoms): 153 to 169 s each on 16 vCPUs (Intel Xeon).", "searches for saddles and their ends with a learned potential, and not DFT (89 atoms): 13 s on one shared H100.", "rev-vdW-DF2 force constants of an adsorbate by finite differences in our DFT code, 2 runs (89 atoms): 742 to 1,257 s each on 16 vCPUs (Intel Xeon)."]}